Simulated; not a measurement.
{"formula": "BPO4", "space_group": "P3_121", "property": "refractive index and optical absorption", "method": {"name": "r²SCAN by independent particles, moved to HSE06's gap, without excitons, local fields, phonons or spin–orbit coupling", "program": "dft", "known_error": "In our tests on 54 crystals with direct gaps over 1.2 eV, it missed the refractive index measured below the gap by 3% on average, while Abbe numbers were about a quarter too high, and absorption near the edge was often only half the measured."}, "notes": ["The onsets share the error of HSE06's gap. In our tests on 19 crystals other than halides to which it gave over 6 eV, HSE06 missed the measured gap, mostly an edge of absorption, by 0.65 eV on average, and was usually too narrow.", "The remaining notes are on the crystal's structure and ground state.", "A real form can lie above another if it is made at high pressure or temperature. DFT can also misrank two forms, as r²SCAN puts rutile above anatase, and hcp Co above bcc.", "The gap in r²SCAN is typically 20 to 30% too narrow, by our tests."], "caution": "The crystal's structure or ground state is in some doubt; see the notes after the results.", "values": {"refractive_index_at_long_wavelengths": 1.62, "electronic_permittivity": 2.62, "refractive_index_at_589_nm": 1.63, "refractive_index_at_589_nm_by_polarisation": {"across c": 1.62, "along c": 1.63}, "birefringence_at_long_wavelengths": 0.009, "birefringence_at_589_nm": 0.009, "abbe_number": 100, "onset_of_direct_absorption_at_1_per_μm_eV": 10.45, "onset_above_band_gap_eV": 1.1, "onset_of_direct_absorption_at_10_per_μm_eV": 10.74, "direct_absorption_at_589_nm_per_μm": 0, "efficiency_of_an_ideal_solar_cell_0.5_μm_thick_by_direct_absorption_percent": 0.0}, "measured": ["Measured on BPO4 (tetragonal I-4): electronic permittivity 2.7 (single crystal, in the basal plane, 300 K, FTIR reflectivity).", "Measured: refractive index 1.642 (quartz type, at 589 nm, mean index).", "Measured: refractive index 1.636 (quartz type, single crystal, at 589 nm, in the basal plane).", "Measured: refractive index 1.648 (quartz type, single crystal, at 589 nm, along c).", "Measured: refractive index 1.639 (quartz type, single crystal, at 589 nm, in the basal plane).", "Measured: refractive index 1.647 (quartz type, single crystal, at 589 nm, along c).", "Measured on BPO4 (I-4): size of the birefringence 0.0056 (at 589 nm).", "Measured on BPO4 (I-4): size of the birefringence 0.0052 (at 1014 nm)."], "structure": {"cell": {"a": 4.477, "c": 9.943}, "sites": [["B", "3a", 0.4661, 0, "1/3"], ["P", "3b", 0.4654, 0, "5/6"], ["O", "6c", 0.1232, 0.7183, 0.7764], ["O", "6c", 0.1358, 0.7293, 0.2812]], "relaxed_in": "r²SCAN", "starting_structure": "a measured one from the Crystallography Open Database"}, "ground_state": {"method": "r²SCAN", "program": "dft", "energy_above_hull_meV_per_atom": 27, "magnetic_order": "none"}, "notes_on_the_results": {"notes": ["Every transition is moved up by 1.29 eV, which makes the least direct gap 9.49 eV, as in HSE06. The band gap in HSE06 is 9.35 eV, and without phonons nothing is absorbed between the two.", "The transition across r²SCAN's least direct gap, at Γ, is forbidden or nearly so: its Kane energy 2|p|²/m is under 0.01 eV. The first transition at that point whose mean Kane energy is 1 eV or more lies 1.26 eV higher.", "Direct absorption that is under 1 per μm, but can still matter in a thick piece, begins at the least direct gap of 9.49 eV.", "The polarisations' onsets lie close together: their spread, from where one reaches 1 per μm to where all do, is 0.06 eV.", "Up to 16 eV, the mean ε₂, smoothed, has peaks of 4.6 at 12.3 eV and 3.3 at 14.0 eV.", "The remaining notes are on the crystal's structure and ground state.", "The crystal lies 27 meV per atom above another structure of this formula, a measured one (COD 1010299) in space group I-4."]}, "run_times": {"this_property": ["HSE06 single point with band energies (18 atoms, 36 k-points, bands at 1 k-point): 15 s on 16 vCPUs (AMD EPYC).", "r²SCAN single point with independent-particle optics, 2 runs (18 atoms, 144 k-points): 14 s (1 k-point for the optics, 36 empty bands) and 5.6 min (51 empty bands) on 4 vCPUs (AMD EPYC).", "Together these used 27 vCPU-minutes."]}}